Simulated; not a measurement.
{"formula": "InN", "space_group": "P6_3mc", "property": "sound speeds, the Debye temperature, and rough estimates of the thermal conductivity", "method": {"name": "Christoffel's equation for sound, starting from the crystal as relaxed in r²SCAN+D3", "program": "dft", "run_in": "r²SCAN+D3", "by_quantity": ["Debye temperature, longitudinal speed of sound, transverse speed of sound: r²SCAN+D3, from the elastic constants"], "in_general": "The elastic constants, from strained cells in the ground state's own method, give the speeds and the Debye temperature. Cahill's model gives the conductivity of a glass, and Slack's formula a rough one for the crystal, with no scattering calculated and the anharmonicity guessed from Poisson's ratio. In our test on 51 measured crystals, with r²SCAN's elastic constants, Slack's was typically off by a factor of 2.6, either way. The ground state's own program gives the stresses. Our own scripts fit the elastic constants to them, and apply the published formulas."}, "values": {"longitudinal_sound_speed_of_a_polycrystal_in_km/s": 5.62, "shear_sound_speed_of_a_polycrystal_in_km/s": 2.85, "Debye_mean_of_the_sound_speeds_in_km/s": 3.19, "highest_sound_speed_in_any_direction_in_km/s": 5.76, "lowest_sound_speed_in_any_direction_in_km/s": 2.7, "acoustic_impedance_of_a_polycrystal_in_MRayl": 38.9, "Debye_temperature_from_the_elastic_constants_in_K": 382, "least_lattice_thermal_conductivity_at_300_K_by_Cahill's_model_in_W/(m_K)": 0.9, "lattice_thermal_conductivity_at_300_K_by_Slack's_formula_in_W/(m_K)": null}, "structure": {"cell": {"a": 3.537, "c": 5.703}, "sites": [["In", "2b", "1/3", "2/3", 0], ["N", "2b", "1/3", "2/3", 0.3795]], "relaxed_in": "r²SCAN+D3", "starting_structure": "a measured one from the Crystallography Open Database"}, "notes_on_the_results": {"notes": ["Sound, from the elastic constants by the DFT code's r²SCAN+D3: in a polycrystal 5.62 km/s lengthwise and 2.85 in shear, from a bulk modulus of 143 GPa, a shear modulus of 56.3 GPa and a density of 6.92 g/cm³. Its acoustic impedance is 38.9 MRayl.", "The three waves' speeds in km/s are 5.72, 2.85 and 2.70 along a; 5.76, 2.70 and 2.70 along c. Over all directions they range from 2.70 to 5.76.", "Debye temperature: 382 K, from a mean speed of 3.19 km/s, which is over the single crystal's directions and weights the slowest waves most.", "Cahill's model gives 0.90 W/(m K) at 300 K for the conductivity that its lattice would have as a glass, which is roughly the least that it could have.", "In r²SCAN+D3 it is a metal, whose electrons carry and scatter heat, so Slack's estimate is left out."]}, "run_times": {"this_calculation": ["r²SCAN+D3 relaxation in a fixed cell for the elastic constants, 4 runs (4 atoms, 5,733 k-points): from 14 s (4 steps) to 3.6 min (5 steps) on 16 vCPUs, summing to 5.0 min."]}}